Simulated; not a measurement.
{"formula": "Th2Pd2In", "space_group": "P4/mbm", "property": "optical response and colour of a metal", "method": {"name": "r²SCAN", "program": "dft", "known_error": "In our tests on 21 metals, its reflectance near 633 nm missed the measured one by 4 percentage points in the median, but by 19 to 28 in copper, TiN and AuAl₂, and in an earlier test by 38 in VN."}, "notes": ["The spectrum is that of independent particles, without local fields or spin–orbit coupling. The free electrons' damping isn't calculated, but taken as 0.1 eV. The transitions between bands are smeared by 0.1 eV, and their lifetimes, which would smooth peaks and dips, are left out.", "A reflectance is a flat surface's at normal incidence, and the colour is that of its mirror reflection in daylight. They and ε are means over polarisations. The film is free-standing and has that mean ε, and the sunlight is AM1.5G. The sphere is far smaller than the wavelength, and a value for a range is a mean over photon energy.", "The lowest plasmon is taken as the first energy at which ε₁ rises through zero with an ε₂ under 2, or under 5 if that zero is sharp. The strongest peak of energy loss can lie far higher. Over 8 eV ε₁ often grazes zero, so the plasmon can be many eV wide, and another zero could have counted. Its energy hasn't been tested against measurement."], "values": {"unscreened_plasma_energy_of_free_electrons_eV": 3.57, "least_unscreened_plasma_energy_over_polarisations_eV": 3.2, "polarisation_of_plasmon_and_onset": "along c", "lowest_plasmon_eV": 12.97, "interband_onset_eV": null, "reflectance_percent": {"450 nm": 48, "550 nm": 54, "633 nm": 55, "650 nm": 55}, "permittivity_at_633_nm": {"ε1": -1.7, "ε2": 19}, "interband_ε2": {"0.5 eV": 65, "0.75 eV": 48, "1 eV": 42, "1.25 eV": 30, "1.5 eV": 27, "2 eV": 19, "3 eV": 12, "5 eV": 9.8}, "plasmonic_quality_−ε1/ε2_at_633_nm": 0.09, "colour_CIELAB": {"L*": 78, "a*": -1, "b*": 6, "C*": 6}, "sunlight_absorbed_by_an_opaque_piece_percent": 41, "daylight_through_a_10_nm_film_percent": 26, "width_of_hyperbolic_range_eV": 0.0, "absorption_of_a_small_sphere_in_water_um2_per_um3": {"400 to 700 nm": 17, "700 to 1350 nm": 5.1}, "mean_interband_ε2_from_800_to_2500_nm": 41}, "structure": {"cell": {"a": 7.891, "c": 3.861}, "sites": [["Th", "4g", 0.1759, 0.6759, 0], ["Pd", "4h", 0.3719, 0.8719, 0.5], ["In", "2b", 0, 0, 0.5]], "relaxed_in": "r²SCAN", "starting_structure": "a calculated one from the Open Quantum Materials Database"}, "ground_state": {"method": "r²SCAN", "program": "dft", "energy_above_hull_meV_per_atom": 0, "magnetic_order": "none"}, "notes_on_the_results": {"notes": ["The free electrons' plasma energy is 3.57 eV (3.2 across c and 4.2 along c). The plasmon is given for light polarised along c, where the crystal conducts best. That polarisation's ε₁ first rises through zero at 0.97 eV, but with an ε₂ of 31 that is too damped to count as a plasmon. The lowest zero that is sharp, or has little loss, is the plasmon at 12.97 eV.", "For light polarised along c, the ε₂ of the transitions between bands is already over 1 at 0.3 eV, the lowest energy that is looked at, so no onset is given. A clear window, in which it stays under 1 just above the plasmon, is looked for only where the plasmon lies under 5 eV.", "At 633 nm, by axis, ε is −2.8 + 19i across c and 0.62 + 19i along c. Depending on the polarisation, it reflects 56% across c and 53% along c, a contrast of 3 points.", "The absorption of a small sphere of it in water has no strong, clear peak between 0.5 and 5 eV, but rises to 50 μm² per μm³ by 5 eV. The sphere's plasmon needs ε₁ near −3.5 and a small ε₂.", "From 4.27 eV to 4.91 eV, ε₁ is negative for one polarisation and positive for another, and that is the widest of several such stretches. But to count as hyperbolic it has to be larger in size than ε₂ in both, and no such range is 0.05 eV wide. Within that stretch it comes nearest at 4.33 eV, where ε is 0.60 + 9.8i across c and −0.93 + 14i along c."]}, "run_times": {"this_property": ["r²SCAN single point with independent-particle optics (10 atoms, 252 k-points, 136 empty bands): 48 min on 4 vCPUs (AMD EPYC)."]}}